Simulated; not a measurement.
{"fragment": "CH3CO", "formula": "C2H3O", "covered_by": "Si*, 16 in the cell, or 15.3 a nm²", "face": "δ-Ni₂Si(100)", "about": "Part of a network of reactions for the thermal atomic layer deposition of Ni2Si on itself. The slab was cut from the crystal at rev-vdW-DF2's lattice (a = 5.016, b = 3.715, c = 7.040 Å), and is 6.9 Å thick, with its lowest 44% of atoms held and Ni outermost. In rev-vdW-DF2 it had the lowest surface energy, by only 1 to 3%, of 57 endings of 9 low-index faces that aren't polar, each in its smallest cell, at chemical potentials midway between those of the film's equilibria with its two neighbouring solids. In rev-vdW-DF2's tests of this slab with Cl, CO and an adatom, a finer k-mesh than the energies' moved an energy of adsorption by up to 0.007 eV (0.5%), a wider cell (where the site was the same) by 0.009 eV (0.7%), and more held layers by 0.07 eV (5.0%), where the percentages are of those energies' mean size. The film is taken to be this form of the crystal, though it may grow in another, or be amorphous.", "method": "Plane-wave PAW DFT in our DFT code. rev-vdW-DF2 made the structures and vibrations, from starts that learned potentials proposed, and r²SCAN+rVV10, optB88-vdW and RPBE are single points on those structures. optB88-vdW is close kin to rev-vdW-DF2, so their agreement shows little. RPBE has no dispersion, so it binds large fragments too weakly, to the slab and to each other. A star marks what is adsorbed. Energies are electronic, with no zero-point energy unless they say so. PET-MAD ran with D3 dispersion. The slab is Ni48Si24, with its lowest 32 atoms held, in a cell of 1.05 nm² by 25 Å, with a dipole correction. Its k-mesh is 2×2 shifted for structures and 3×3 for energies, which are extrapolated from a Gaussian smearing of 0.2 eV. Each energy had a search for lower electronic states. rev-vdW-DF2's also tested for a magnet, and the other methods have spin only where it found one. In a bond or a structure the slab's atoms are marked (s) and the layer's (l), and z is from the slab's highest atom under the layer alone. Atoms count as bonded within 1.22 times the sum of their covalent radii plus 0.1 Å, and hollows of different stacking aren't told apart. Wavenumbers are with the slab held still, so by the reduced mass the stretch of a bond to one of its atoms is too low, by up to about half where that atom is much the lighter. The layer is held still too, so the stretch of a heavy atom's bond to one of its light atoms can be several times too low. The layer serves as the surface. Its atoms stay near their places in the lowest arrangement found in which all touch the slab, and none of the slab's moves by over about 1.8 Å. Each energy is taken against that layer alone. Whatever the equation names is added to the whole layer. Whether such a layer would form, or last at a process's temperature, isn't tested here.", "the_layer_alone_in_rev-vdW-DF2": {"copies_by_their_bonds": {"Si to 3 Ni and 2 Si": 5, "Si to 1 Ni": 4, "Si to 2 Ni": 3, "Si to 2 Ni and 1 Si": 2, "Si to 3 Ni and 3 Si": 1, "Si to 3 Ni": 1}, "contacts_of_bonding_length_between_copies": {"Si–Si": 23}}, "known_errors": ["Against 9 binding energies of H, O and small molecules on Ru, Rh and Ir, derived from measurements, the mean absolute error was 0.33 eV (29% of the mean size) in rev-vdW-DF2, 0.49 (43%) in r²SCAN+rVV10, 0.33 (29%) in optB88-vdW and 0.29 (25%) in RPBE. In rev-vdW-DF2, all of them were too strong. RPBE's error is mostly that of NH₃ and two alkanes, which it binds too weakly or not at all. In rev-vdW-DF2, 7 differences between them of over 0.2 eV (0.61 on average) were 25% off, and 100% had the right sign. So rev-vdW-DF2 missed our pass mark (0.2 eV and 25%, with differences under 50% off and 85% right in sign). Trends between faces are barely tested. No measured case had a halogen, a precursor or a large ligand, or was on Mo or a compound.", "That check is of clean faces. Among spectators only two values were checked, water's binding among O on Ru and CO's barrier to burning among O on Rh (with 0.44 of a layer, against the measured 0.5), and the mean absolute error was 0.18 eV (20% of the mean size) in rev-vdW-DF2, 0.33 (37%) in r²SCAN+rVV10, 0.18 (21%) in optB88-vdW and 0.27 (30%) in RPBE. These are too few for a pass.", "A lower arrangement may exist. A fragment that is no step's reactant has seldom had such a start.", "Of 161 random states and tops on covered faces, a search twice as long from another seed found one lower by over 0.1 eV for 29 (18%), by 1.12 eV at most, and only a higher one for 25. It found one for 1 of the 2 that had none.", "In 14 random cases with no spin in the narrower cells, VASP's r²SCAN+rVV10 gave the saddles' heights over their two ends within 0.008 eV of this program's on average (1.0% of their mean size), and 0.04 eV at worst."], "search": "The learned potential PET-MAD relaxed 112 starts, and then 64 changes to the lowest. Another learned potential relaxed the lowest again, with more starts. DFT relaxed 3 of the proposed structures.", "reaction": "2 CH4(g) + H2O(g) → CH3CO* + 3.5 H2(g)", "its_energy_eV": {"covered": {"rev-vdW-DF2": 1.24, "r²SCAN+rVV10": 1.54, "optB88-vdW": 1.09, "RPBE": 2.42, "range": "1.33 eV, 85% of their mean size (0.45 eV without RPBE)", "signs": "agree"}, "clean": {"rev-vdW-DF2": 1.64, "r²SCAN+rVV10": 1.78, "optB88-vdW": 1.59, "RPBE": 2.45}}, "rise_from_the_clean_face_eV": {"rev-vdW-DF2": -0.4, "r²SCAN+rVV10": -0.24, "optB88-vdW": -0.5, "RPBE": -0.04, "range": "0.46 eV, 156% of their mean size (0.26 eV without RPBE)", "signs": "agree"}, "in_rev-vdW-DF2": {"bonded": "C to 2 Si; O to 1 Si", "bonded_on_the_clean_face": "C to 1 Ni; O to 1 Ni", "bonds_to_the_slab_Å": {"C5–Si(l)": [1.94, 1.97], "O6–Si(l)": [1.67]}, "own_bonds_Å": {"C1–H2": 1.1, "C1–H3": 1.1, "C1–H4": 1.1, "C1–C5": 1.52, "C5–O6": 1.43}, "bader_charge_e": -1.94, "bader_charges_e": {"C1": 0.02, "H2": 0.0, "H3": 0.01, "H4": 0.02, "C5": -0.69, "O6": -1.31}, "work_function_eV": {"the_layer_alone": 4.84, "with_it": 4.8}, "structure_Å": "C1 0.00 0.00 3.58; H2 1.06 -0.21 3.39; H3 -0.10 1.07 3.84; H4 -0.32 -0.60 4.45; C5 -0.87 -0.36 2.39; O6 -2.24 -0.21 2.78; Si(l) -0.56 0.59 0.70; Si(l) -0.54 -2.12 1.67; Si(l) -3.45 0.34 1.76"}, "doubts": ["Some of these results are doubtful; see the notes after them."], "notes_on_the_results": {"doubts": ["CH3CO* moves an atom of the slab or the layer by 0.8 Å, so it doesn't simply lie on the face as that was cut."]}, "run_times": ["a search for a fragment's layers with the learned potential PET-MAD (97 atoms): 3,870 s on 16 vCPUs (AMD EPYC).", "anneals by molecular dynamics, and relaxations with a learned potential, and not DFT (88 atoms): 92 s on one shared H100.", "relaxations with a learned potential, and not DFT, 2 runs (88 to 94 atoms): 1 to 26 s each on one shared H100.", "rev-vdW-DF2 relaxation of a slab in our DFT code, 8 runs (88 to 94 atoms): 44 to 315 s each on 16 vCPUs (AMD EPYC, Intel Xeon).", "rev-vdW-DF2 single point on a slab in our DFT code, with a search for lower electronic states, 4 runs (88 to 94 atoms): 24 to 1,283 s each on 16 vCPUs (AMD EPYC, Intel Xeon).", "a search for a fragment's poses with the learned potential PET-MAD (94 atoms): 811 s on 16 vCPUs (AMD EPYC).", "r²SCAN+rVV10 single point on a slab in our DFT code, with a search for lower electronic states, 2 runs (88 to 94 atoms): 180 to 346 s each on 16 vCPUs (AMD EPYC, Intel Xeon).", "optB88-vdW single point on a slab in our DFT code, with a search for lower electronic states, 2 runs (88 to 94 atoms): 46 to 90 s each on 16 vCPUs (AMD EPYC).", "RPBE single point on a slab in our DFT code, with a search for lower electronic states, 2 runs (88 to 94 atoms): 39 to 42 s each on 16 vCPUs (AMD EPYC).", "rev-vdW-DF2 force constants of an adsorbate by finite differences in our DFT code (94 atoms): 717 s on 16 vCPUs (AMD EPYC)."]}